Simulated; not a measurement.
{"material": "amorphous Er₂Ti₂O₇ on 4H-SiC", "family": "amorphous insulators on GaN and silicon carbide", "design": {"channel": "4H-SiC", "host": "Ti", "guest": "Er", "share": 0.5, "nitrogen": 0}, "what": "one periodic stack of amorphous Er₂Ti₂O₇ and 4H-SiC(0001), with two interfaces", "formula": "Er18Ti18C120H24O75Si120", "method": "Quenched from the melt with the learned potential PET-MAD, and partly relaxed in r²SCAN (our DFT code) with the channel's inner planes held. The barriers use this stack's line-up, HSE06 edges for the channel, and dielectric-dependent PBE0 edges for the vibrating glass. The channel is two mirrored halves, whose backs are capped with hydrogen and face each other across a gap.", "check_against_measurements": {"summary": "Barriers for holes were compared with 18 photoemission values from three groups, mostly of simple oxides on GaN. A change of insulator within one group's values was 0.63 eV off, against 1.03 eV for predicting no change, but among the metal oxides alone it was hardly better than predicting no change. Barriers for electrons failed the same check (1.6 eV off, no better than no change), and oxynitrides, the interface's own dipole and the other properties are unchecked.", "properties": {"barrier for holes": {"bar": "missed, with an error in a change of 0.63 eV, where 0.5 was allowed and predicting no change gives 1.03", "least_change_taken_as_resolved": "0.65 eV"}}, "failed": {"barrier for electrons": "an error in a change of 1.63 eV, against a bar of 0.50 and 1.60 for predicting no change"}}, "known_limit": "Against 12 measured cases on GaN and SiC, ten of this method's conduction edges were within about 0.8 eV, as often high as low. MgO's was about 3 eV too low, and that of an oxide of Al and Ti 1.5 eV too high. So a change in the barrier for electrons between insulators was no better than predicting none. Where our DFT code holds a lanthanide's 4f shell in the core, it uses pslibrary's PAW files with an added f projector. That projector was set by agreement with VASP, so a repeat in VASP isn't wholly independent.", "caveats": ["The learned potential treated Er as Y. DFT has Er with its 4f shell in the core, so the edges leave out any 4f levels.", "By our own rule, a cell is partly crystallised if its cations' strongest Bragg peak is over half a perfect crystal's. Glassy ones have 0.15 to 0.4 of it, and some lie between.", "The hybrid's gaps of these glasses can miss those of real films by about 2 eV either way. Silica's is 9.9 eV against a measured 8.9 (Afanas'ev and Stesmans, 2000), and MgO's barriers on GaN are 2.3 eV for holes and 0.1 for electrons, against a measured 1.2 and 2.8 (Supardan and colleagues, 2019)."], "quench_ps": 13.8, "partly_crystallised": false, "strongest_bragg_peak_of_the_cations": 0.278, "barriers_ev": {"electrons": -0.04, "holes": 2.267}, "r2scan_gap_at_one_k_point_ev": 1.117, "largest_force_left_ev_angstrom": 0.068, "structure_from_learned_potential": {"lattice_angstrom": [[9.228, 5.328, 0.0], [-9.228, 5.328, 0.0], [0.0, 0.0, 45.984]], "sites_fractional": [["Si", 0.9995, 0.5001, 0.5959], ["Si", 0.1664, 0.8362, 0.5955], ["Si", 0.0017, 0.0028, 0.5956], ["Si", 0.1632, 0.334, 0.5971], ["Si", 0.3365, 0.6736, 0.5956], ["Si", 0.3313, 0.1685, 0.5963], ["Si", 0.4991, 0.5043, 0.5962], ["Si", 0.6734, 0.8423, 0.5947], ["Si", 0.4994, 0.0033, 0.5953], ["Si", 0.6625, 0.3316, 0.5971], ["Si", 0.832, 0.6678, 0.5961], ["Si", 0.832, 0.1698, 0.5952], ["C", 0.1666, 0.6691, 0.5827], ["C", 0.3323, 0.0026, 0.582], ["C", 0.1671, 0.1696, 0.5823], ["C", 0.3314, 0.5028, 0.5831], ["C", 0.5027, 0.8383, 0.5818], ["C", 0.4983, 0.3359, 0.583], ["C", 0.6669, 0.6692, 0.5823], ["C", 0.8384, 0.0058, 0.5813], ["C", 0.6643, 0.1683, 0.5819], ["C", 0.8312, 0.4996, 0.5834], ["C", 0.9992, 0.834, 0.5825], ["C", 0.0002, 0.336, 0.582], ["Si", 0.1666, 0.6669, 0.5413], ["Si", 0.3331, 0.0006, 0.5411], ["Si", 0.1667, 0.1673, 0.5413], ["Si", 0.3327, 0.5003, 0.5416], ["Si", 0.5005, 0.8344, 0.541], ["Si", 0.4996, 0.3336, 0.5416], ["Si", 0.6666, 0.6668, 0.5413], ["Si", 0.8346, 0.0012, 0.5409], ["Si", 0.666, 0.1669, 0.5412], ["Si", 0.8325, 0.4994, 0.5417], ["Si", 0.9997, 0.8334, 0.5412], ["Si", 0.0003, 0.3338, 0.5412], ["C", 0.1667, 0.5, 0.5276], ["C", 0.3333, 0.8333, 0.5276], ["C", 0.1667, 1.0, 0.5276], ["C", 0.3333, 0.3333, 0.5276], ["C", 0.5, 0.6667, 0.5276], ["C", 0.5, 0.1667, 0.5276], ["C", 0.6667, 0.5, 0.5276], ["C", 0.8333, 0.8333, 0.5276], ["C", 0.6667, 1.0, 0.5276], ["C", 0.8333, 0.3333, 0.5276], ["C", 0.0, 0.6667, 0.5276], ["C", 0.0, 0.1667, 0.5276], ["Si", 0.1667, 0.5, 0.4864], ["Si", 0.3333, 0.8333, 0.4864], ["Si", 0.1667, 1.0, 0.4864], ["Si", 0.3333, 0.3333, 0.4864], ["Si", 0.5, 0.6667, 0.4864], ["Si", 0.5, 0.1667, 0.4864], ["Si", 0.6667, 0.5, 0.4864], ["Si", 0.8333, 0.8333, 0.4864], ["Si", 0.6667, 1.0, 0.4864], ["Si", 0.8333, 0.3333, 0.4864], ["Si", 0.0, 0.6667, 0.4864], ["Si", 0.0, 0.1667, 0.4864], ["C", 0.1667, 0.6667, 0.4727], ["C", 0.3333, 0.0, 0.4727], ["C", 0.1667, 0.1667, 0.4727], ["C", 0.3333, 0.5, 0.4727], ["C", 0.5, 0.8333, 0.4727], ["C", 0.5, 0.3333, 0.4727], ["C", 0.6667, 0.6667, 0.4727], ["C", 0.8333, 0.0, 0.4727], ["C", 0.6667, 0.1667, 0.4727], ["C", 0.8333, 0.5, 0.4727], ["C", 0.0, 0.8333, 0.4727], ["C", 0.0, 0.3333, 0.4727], ["Si", 0.1667, 0.6667, 0.4317], ["Si", 0.3333, 0.0, 0.4317], ["Si", 0.1667, 0.1667, 0.4317], ["Si", 0.3333, 0.5, 0.4317], ["Si", 0.5, 0.8333, 0.4317], ["Si", 0.5, 0.3333, 0.4317], ["Si", 0.6667, 0.6667, 0.4317], ["Si", 0.8333, 0.0, 0.4317], ["Si", 0.6667, 0.1667, 0.4317], ["Si", 0.8333, 0.5, 0.4317], ["Si", 0.0, 0.8333, 0.4317], ["Si", 0.0, 0.3333, 0.4317], ["C", 1.0, 0.5, 0.4181], ["C", 0.1667, 0.8333, 0.4181], ["C", 0.0, 0.0, 0.4181], ["C", 0.1667, 0.3333, 0.4181], ["C", 0.3333, 0.6667, 0.4181], ["C", 0.3333, 0.1667, 0.4181], ["C", 0.5, 0.5, 0.4181], ["C", 0.6667, 0.8333, 0.4181], ["C", 0.5, 1.0, 0.4181], ["C", 0.6667, 0.3333, 0.4181], ["C", 0.8333, 0.6667, 0.4181], ["C", 0.8333, 0.1667, 0.4181], ["Si", 1.0, 0.5, 0.3769], ["Si", 0.1667, 0.8333, 0.3769], ["Si", 0.0, 0.0, 0.3769], ["Si", 0.1667, 0.3333, 0.3769], ["Si", 0.3333, 0.6667, 0.3769], ["Si", 0.3333, 0.1667, 0.3769], ["Si", 0.5, 0.5, 0.3769], ["Si", 0.6667, 0.8333, 0.3769], ["Si", 0.5, 1.0, 0.3769], ["Si", 0.6667, 0.3333, 0.3769], ["Si", 0.8333, 0.6667, 0.3769], ["Si", 0.8333, 0.1667, 0.3769], ["C", 0.1667, 0.6667, 0.3632], ["C", 0.3333, 0.0, 0.3632], ["C", 0.1667, 0.1667, 0.3632], ["C", 0.3333, 0.5, 0.3632], ["C", 0.5, 0.8333, 0.3632], ["C", 0.5, 0.3333, 0.3632], ["C", 0.6667, 0.6667, 0.3632], ["C", 0.8333, 0.0, 0.3632], ["C", 0.6667, 0.1667, 0.3632], ["C", 0.8333, 0.5, 0.3632], ["C", 0.0, 0.8333, 0.3632], ["C", 0.0, 0.3333, 0.3632], ["H", 0.1667, 0.6667, 0.3399], ["H", 0.3333, 0.0, 0.3399], ["H", 0.1667, 0.1667, 0.3399], ["H", 0.3333, 0.5, 0.3399], ["H", 0.5, 0.8333, 0.3399], ["H", 0.5, 0.3333, 0.3399], ["H", 0.6667, 0.6667, 0.3399], ["H", 0.8333, 0.0, 0.3399], ["H", 0.6667, 0.1667, 0.3399], ["H", 0.8333, 0.5, 0.3399], ["H", 0.0, 0.8333, 0.3399], ["H", 0.0, 0.3333, 0.3399], ["Si", 0.9964, 0.5008, 0.9983], ["Si", 0.165, 0.837, 0.0003], ["Si", 0.0008, 0.005, 0.0001], ["Si", 0.1676, 0.3389, 0.9997], ["Si", 0.3313, 0.6726, 0.999], ["Si", 0.3331, 0.1702, 0.9986], ["Si", 0.5045, 0.5063, 0.9978], ["Si", 0.6681, 0.8356, 0.9987], ["Si", 0.5011, 0.0026, 0.001], ["Si", 0.6643, 0.3357, 0.9996], ["Si", 0.8367, 0.6693, 0.0004], ["Si", 0.836, 0.1687, 0.0002], ["C", 0.1639, 0.6687, 0.013], ["C", 0.3339, 0.0032, 0.0134], ["C", 0.1676, 0.1712, 0.0133], ["C", 0.3357, 0.506, 0.0117], ["C", 0.5009, 0.8351, 0.0133], ["C", 0.4985, 0.3369, 0.013], ["C", 0.668, 0.67, 0.0131], ["C", 0.8334, 0.0014, 0.0136], ["C", 0.6681, 0.1691, 0.0131], ["C", 0.832, 0.5004, 0.0138], ["C", 0.0018, 0.8391, 0.0139], ["C", 0.0006, 0.3365, 0.0135], ["Si", 0.1659, 0.6668, 0.0543], ["Si", 0.3334, 0.0007, 0.0546], ["Si", 0.1669, 0.1675, 0.0545], ["Si", 0.334, 0.5012, 0.0539], ["Si", 0.5002, 0.8332, 0.0545], ["Si", 0.4997, 0.3343, 0.0542], ["Si", 0.6665, 0.6669, 0.0542], ["Si", 0.8333, 0.9999, 0.0546], ["Si", 0.6671, 0.1672, 0.0546], ["Si", 0.833, 0.4998, 0.0545], ["Si", 0.0004, 0.8345, 0.0548], ["Si", 0.0001, 0.334, 0.0545], ["C", 0.1667, 0.5, 0.0683], ["C", 0.3333, 0.8333, 0.0683], ["C", 0.1667, 1.0, 0.0683], ["C", 0.3333, 0.3333, 0.0683], ["C", 0.5, 0.6667, 0.0683], ["C", 0.5, 0.1667, 0.0683], ["C", 0.6667, 0.5, 0.0683], ["C", 0.8333, 0.8333, 0.0683], ["C", 0.6667, 1.0, 0.0683], ["C", 0.8333, 0.3333, 0.0683], ["C", 0.0, 0.6667, 0.0683], ["C", 0.0, 0.1667, 0.0683], ["Si", 0.1667, 0.5, 0.1095], ["Si", 0.3333, 0.8333, 0.1095], ["Si", 0.1667, 1.0, 0.1095], ["Si", 0.3333, 0.3333, 0.1095], ["Si", 0.5, 0.6667, 0.1095], ["Si", 0.5, 0.1667, 0.1095], ["Si", 0.6667, 0.5, 0.1095], ["Si", 0.8333, 0.8333, 0.1095], ["Si", 0.6667, 1.0, 0.1095], ["Si", 0.8333, 0.3333, 0.1095], ["Si", 0.0, 0.6667, 0.1095], ["Si", 0.0, 0.1667, 0.1095], ["C", 0.1667, 0.6667, 0.1232], ["C", 0.3333, 0.0, 0.1232], ["C", 0.1667, 0.1667, 0.1232], ["C", 0.3333, 0.5, 0.1232], ["C", 0.5, 0.8333, 0.1232], ["C", 0.5, 0.3333, 0.1232], ["C", 0.6667, 0.6667, 0.1232], ["C", 0.8333, 0.0, 0.1232], ["C", 0.6667, 0.1667, 0.1232], ["C", 0.8333, 0.5, 0.1232], ["C", 0.0, 0.8333, 0.1232], ["C", 0.0, 0.3333, 0.1232], ["Si", 0.1667, 0.6667, 0.1643], ["Si", 0.3333, 0.0, 0.1643], ["Si", 0.1667, 0.1667, 0.1643], ["Si", 0.3333, 0.5, 0.1643], ["Si", 0.5, 0.8333, 0.1643], ["Si", 0.5, 0.3333, 0.1643], ["Si", 0.6667, 0.6667, 0.1643], ["Si", 0.8333, 0.0, 0.1643], ["Si", 0.6667, 0.1667, 0.1643], ["Si", 0.8333, 0.5, 0.1643], ["Si", 0.0, 0.8333, 0.1643], ["Si", 0.0, 0.3333, 0.1643], ["C", 1.0, 0.5, 0.1778], ["C", 0.1667, 0.8333, 0.1778], ["C", 0.0, 0.0, 0.1778], ["C", 0.1667, 0.3333, 0.1778], ["C", 0.3333, 0.6667, 0.1778], ["C", 0.3333, 0.1667, 0.1778], ["C", 0.5, 0.5, 0.1778], ["C", 0.6667, 0.8333, 0.1778], ["C", 0.5, 1.0, 0.1778], ["C", 0.6667, 0.3333, 0.1778], ["C", 0.8333, 0.6667, 0.1778], ["C", 0.8333, 0.1667, 0.1778], ["Si", 1.0, 0.5, 0.219], ["Si", 0.1667, 0.8333, 0.219], ["Si", 0.0, 0.0, 0.219], ["Si", 0.1667, 0.3333, 0.219], ["Si", 0.3333, 0.6667, 0.219], ["Si", 0.3333, 0.1667, 0.219], ["Si", 0.5, 0.5, 0.219], ["Si", 0.6667, 0.8333, 0.219], ["Si", 0.5, 1.0, 0.219], ["Si", 0.6667, 0.3333, 0.219], ["Si", 0.8333, 0.6667, 0.219], ["Si", 0.8333, 0.1667, 0.219], ["C", 0.1667, 0.6667, 0.2327], ["C", 0.3333, 0.0, 0.2327], ["C", 0.1667, 0.1667, 0.2327], ["C", 0.3333, 0.5, 0.2327], ["C", 0.5, 0.8333, 0.2327], ["C", 0.5, 0.3333, 0.2327], ["C", 0.6667, 0.6667, 0.2327], ["C", 0.8333, 0.0, 0.2327], ["C", 0.6667, 0.1667, 0.2327], ["C", 0.8333, 0.5, 0.2327], ["C", 0.0, 0.8333, 0.2327], ["C", 0.0, 0.3333, 0.2327], ["H", 0.1667, 0.6667, 0.256], ["H", 0.3333, 0.0, 0.256], ["H", 0.1667, 0.1667, 0.256], ["H", 0.3333, 0.5, 0.256], ["H", 0.5, 0.8333, 0.256], ["H", 0.5, 0.3333, 0.256], ["H", 0.6667, 0.6667, 0.256], ["H", 0.8333, 0.0, 0.256], ["H", 0.6667, 0.1667, 0.256], ["H", 0.8333, 0.5, 0.256], ["H", 0.0, 0.8333, 0.256], ["H", 0.0, 0.3333, 0.256], ["O", 0.8715, 0.5271, 0.6856], ["O", 0.6839, 0.6354, 0.6875], ["Er", 0.7341, 0.6989, 0.9326], ["Er", 0.5606, 0.709, 0.66], ["O", 0.8332, 0.6986, 0.7439], ["Er", 0.2205, 0.1962, 0.8713], ["O", 0.1595, 0.3395, 0.9635], ["Ti", 0.46, 0.1248, 0.8314], ["O", 0.6186, 0.3158, 0.8255], ["O", 0.7388, 0.591, 0.7977], ["O", 0.4839, 0.2878, 0.69], ["Ti", 0.017, 0.5025, 0.6706], ["O", 0.8198, 0.9791, 0.6967], ["O", 0.8284, 0.1726, 0.6297], ["O", 0.4528, 0.8765, 0.9118], ["O", 0.3127, 0.146, 0.8108], ["O", 0.6905, 0.8576, 0.6293], ["O", 0.0061, 0.35, 0.6895], ["O", 0.0151, 0.0035, 0.6315], ["Ti", 0.3467, 0.5914, 0.7617], ["O", 0.0555, 0.803, 0.7896], ["O", 0.2724, 0.9116, 0.8327], ["O", 0.2574, 0.608, 0.8491], ["O", 0.4645, 0.8343, 0.681], ["O", 0.8438, 0.1617, 0.9643], ["Er", 0.9395, 0.1391, 0.663], ["O", 0.2825, 0.9718, 0.9164], ["Er", 0.9881, 0.3473, 0.7411], ["Er", 0.6839, 0.2461, 0.7796], ["Ti", 0.8889, 0.0626, 0.788], ["O", 0.4287, 0.7246, 0.7895], ["O", 0.3277, 0.1681, 0.9633], ["O", 0.5249, 0.0507, 0.8033], ["Er", 0.8222, 0.8516, 0.8622], ["O", 0.8537, 0.6785, 0.9658], ["O", 0.0556, 0.0584, 0.794], ["O", 0.1414, 0.1429, 0.9163], ["Ti", 0.3359, 0.8459, 0.6552], ["Ti", 0.1426, 0.957, 0.8172], ["O", 0.7816, 0.9278, 0.8178], ["O", 0.4382, 0.9935, 0.7321], ["O", 0.6442, 0.313, 0.6324], ["Ti", 0.7666, 0.5087, 0.832], ["O", 0.5264, 0.0191, 0.8588], ["Er", 0.4223, 0.8254, 0.8314], ["Er", 0.6839, 0.002, 0.9301], ["O", 0.6169, 0.1737, 0.913], ["O", 0.7305, 0.8692, 0.9017], ["Er", 0.2471, 0.2399, 0.7725], ["Ti", 0.4596, 0.0497, 0.8935], ["Er", 0.636, 0.9826, 0.7207], ["Ti", 0.0279, 0.1973, 0.9406], ["Ti", 0.9031, 0.6411, 0.7744], ["O", 0.4931, 0.5112, 0.6319], ["Ti", 0.3259, 0.6623, 0.7044], ["Ti", 0.1519, 0.9957, 0.6592], ["Er", 0.0804, 0.4289, 0.8205], ["O", 0.175, 0.8471, 0.6316], ["Ti", 0.3719, 0.5257, 0.8571], ["O", 0.3246, 0.697, 0.9634], ["Er", 0.4783, 0.3407, 0.9325], ["O", 0.0055, 0.0177, 0.9635], ["O", 0.0304, 0.1722, 0.7484], ["O", 0.0574, 0.9831, 0.8499], ["O", 0.9299, 0.5161, 0.8201], ["O", 0.0028, 0.5003, 0.6316], ["O", 0.4824, 0.003, 0.6315], ["O", 0.3792, 0.4281, 0.8888], ["O", 0.7607, 0.1813, 0.7437], ["O", 0.8726, 0.469, 0.7594], ["O", 0.1464, 0.1361, 0.6798], ["Er", 0.8174, 0.3861, 0.9317], ["O", 0.6414, 0.1418, 0.6833], ["O", 0.1571, 0.3238, 0.6326], ["O", 0.4061, 0.1688, 0.8718], ["O", 0.5227, 0.2792, 0.7494], ["O", 0.6723, 0.8395, 0.963], ["O", 0.364, 0.535, 0.6865], ["O", 0.3278, 0.0043, 0.6759], ["O", 0.6515, 0.3263, 0.9643], ["O", 0.1859, 0.6781, 0.6785], ["O", 0.0063, 0.849, 0.6832], ["O", 0.3526, 0.7033, 0.631], ["O", 0.9303, 0.2332, 0.9137], ["O", 0.8326, 0.6686, 0.6319], ["Er", 0.6257, 0.4911, 0.7275], ["Ti", 0.1155, 0.9628, 0.9348], ["O", 0.2267, 0.0885, 0.7368], ["O", 0.693, 0.4865, 0.9157], ["O", 0.4645, 0.5095, 0.7587], ["O", 0.7924, 0.6394, 0.8579], ["O", 0.4719, 0.7342, 0.7315], ["Ti", 0.5359, 0.178, 0.6614], ["Er", 0.3309, 0.3426, 0.6623], ["Er", 0.9653, 0.959, 0.7275], ["O", 0.5173, 0.5143, 0.9619], ["O", 0.4972, 0.9917, 0.9645], ["O", 0.9845, 0.4908, 0.9634], ["O", 0.1873, 0.429, 0.7795], ["O", 0.9727, 0.8431, 0.9137], ["Er", 0.6446, 0.7351, 0.7918], ["O", 0.1966, 0.569, 0.7339], ["O", 0.1712, 0.8499, 0.9639], ["O", 0.3246, 0.1643, 0.6324], ["Ti", 0.8532, 0.6753, 0.671], ["Ti", 0.3407, 0.8542, 0.9439], ["Ti", 0.4021, 0.1281, 0.7229], ["O", 0.7735, 0.9216, 0.7603], ["O", 0.2354, 0.357, 0.8378], ["O", 0.8953, 0.2354, 0.798], ["O", 0.538, 0.6742, 0.8397]]}, "structure_after_r2scan": {"lattice_angstrom": [[9.228, 5.328, 0.0], [-9.228, 5.328, 0.0], [0.0, 0.0, 45.984]], "sites_fractional": [["Si", 0.001, 0.4987, 0.5959], ["Si", 0.1674, 0.8337, 0.5958], ["Si", 0.0025, 0.0002, 0.596], ["Si", 0.1636, 0.3312, 0.5972], ["Si", 0.3373, 0.6711, 0.5957], ["Si", 0.3326, 0.1658, 0.5964], ["Si", 0.499, 0.5006, 0.5961], ["Si", 0.674, 0.8402, 0.5953], ["Si", 0.5003, 0.0009, 0.5956], ["Si", 0.6639, 0.3295, 0.5973], ["Si", 0.8329, 0.6659, 0.5964], ["Si", 0.8329, 0.1676, 0.5961], ["C", 0.1678, 0.6675, 0.5828], ["C", 0.3331, 0.0004, 0.5823], ["C", 0.1678, 0.1672, 0.5826], ["C", 0.3317, 0.5003, 0.5832], ["C", 0.5035, 0.8364, 0.5821], ["C", 0.4995, 0.3334, 0.5832], ["C", 0.6672, 0.6671, 0.5828], ["C", 0.8388, 0.0038, 0.5819], ["C", 0.6657, 0.1664, 0.5824], ["C", 0.8321, 0.4981, 0.5837], ["C", 0.0001, 0.8321, 0.5829], ["C", 0.0005, 0.3338, 0.5823], ["Si", 0.1669, 0.6667, 0.5413], ["Si", 0.3332, 0.0002, 0.5412], ["Si", 0.1668, 0.1669, 0.5415], ["Si", 0.3325, 0.4998, 0.5416], ["Si", 0.5008, 0.8341, 0.5411], ["Si", 0.4997, 0.3331, 0.5416], ["Si", 0.6667, 0.6665, 0.5414], ["Si", 0.8347, 0.0009, 0.5411], ["Si", 0.6663, 0.1665, 0.5414], ["Si", 0.8326, 0.4991, 0.5418], ["Si", 0.9999, 0.8331, 0.5414], ["Si", 0.0003, 0.3332, 0.5414], ["C", 0.1667, 0.5, 0.5276], ["C", 0.3333, 0.8333, 0.5276], ["C", 0.1667, 1.0, 0.5276], ["C", 0.3333, 0.3333, 0.5276], ["C", 0.5, 0.6667, 0.5276], ["C", 0.5, 0.1667, 0.5276], ["C", 0.6667, 0.5, 0.5276], ["C", 0.8333, 0.8333, 0.5276], ["C", 0.6667, 1.0, 0.5276], ["C", 0.8333, 0.3333, 0.5276], ["C", 0.0, 0.6667, 0.5276], ["C", 0.0, 0.1667, 0.5276], ["Si", 0.1667, 0.5, 0.4864], ["Si", 0.3333, 0.8333, 0.4864], ["Si", 0.1667, 1.0, 0.4864], ["Si", 0.3333, 0.3333, 0.4864], ["Si", 0.5, 0.6667, 0.4864], ["Si", 0.5, 0.1667, 0.4864], ["Si", 0.6667, 0.5, 0.4864], ["Si", 0.8333, 0.8333, 0.4864], ["Si", 0.6667, 1.0, 0.4864], ["Si", 0.8333, 0.3333, 0.4864], ["Si", 0.0, 0.6667, 0.4864], ["Si", 0.0, 0.1667, 0.4864], ["C", 0.1667, 0.6667, 0.4727], ["C", 0.3333, 0.0, 0.4727], ["C", 0.1667, 0.1667, 0.4727], ["C", 0.3333, 0.5, 0.4727], ["C", 0.5, 0.8333, 0.4727], ["C", 0.5, 0.3333, 0.4727], ["C", 0.6667, 0.6667, 0.4727], ["C", 0.8333, 0.0, 0.4727], ["C", 0.6667, 0.1667, 0.4727], ["C", 0.8333, 0.5, 0.4727], ["C", 0.0, 0.8333, 0.4727], ["C", 0.0, 0.3333, 0.4727], ["Si", 0.1667, 0.6667, 0.4317], ["Si", 0.3333, 0.0, 0.4317], ["Si", 0.1667, 0.1667, 0.4317], ["Si", 0.3333, 0.5, 0.4317], ["Si", 0.5, 0.8333, 0.4317], ["Si", 0.5, 0.3333, 0.4317], ["Si", 0.6667, 0.6667, 0.4317], ["Si", 0.8333, 0.0, 0.4317], ["Si", 0.6667, 0.1667, 0.4317], ["Si", 0.8333, 0.5, 0.4317], ["Si", 0.0, 0.8333, 0.4317], ["Si", 0.0, 0.3333, 0.4317], ["C", 1.0, 0.5, 0.4181], ["C", 0.1667, 0.8333, 0.4181], ["C", 0.0, 0.0, 0.4181], ["C", 0.1667, 0.3333, 0.4181], ["C", 0.3333, 0.6667, 0.4181], ["C", 0.3333, 0.1667, 0.4181], ["C", 0.5, 0.5, 0.4181], ["C", 0.6667, 0.8333, 0.4181], ["C", 0.5, 1.0, 0.4181], ["C", 0.6667, 0.3333, 0.4181], ["C", 0.8333, 0.6667, 0.4181], ["C", 0.8333, 0.1667, 0.4181], ["Si", 1.0, 0.5, 0.3769], ["Si", 0.1667, 0.8333, 0.3769], ["Si", 0.0, 0.0, 0.3769], ["Si", 0.1667, 0.3333, 0.3769], ["Si", 0.3333, 0.6667, 0.3769], ["Si", 0.3333, 0.1667, 0.3769], ["Si", 0.5, 0.5, 0.3769], ["Si", 0.6667, 0.8333, 0.3769], ["Si", 0.5, 1.0, 0.3769], ["Si", 0.6667, 0.3333, 0.3769], ["Si", 0.8333, 0.6667, 0.3769], ["Si", 0.8333, 0.1667, 0.3769], ["C", 0.1667, 0.6667, 0.3632], ["C", 0.3333, 0.0, 0.3632], ["C", 0.1667, 0.1667, 0.3632], ["C", 0.3333, 0.5, 0.3632], ["C", 0.5, 0.8333, 0.3632], ["C", 0.5, 0.3333, 0.3632], ["C", 0.6667, 0.6667, 0.3632], ["C", 0.8333, 0.0, 0.3632], ["C", 0.6667, 0.1667, 0.3632], ["C", 0.8333, 0.5, 0.3632], ["C", 0.0, 0.8333, 0.3632], ["C", 0.0, 0.3333, 0.3632], ["H", 0.1667, 0.6667, 0.3399], ["H", 0.3333, 0.0, 0.3399], ["H", 0.1667, 0.1667, 0.3399], ["H", 0.3333, 0.5, 0.3399], ["H", 0.5, 0.8333, 0.3399], ["H", 0.5, 0.3333, 0.3399], ["H", 0.6667, 0.6667, 0.3399], ["H", 0.8333, 0.0, 0.3399], ["H", 0.6667, 0.1667, 0.3399], ["H", 0.8333, 0.5, 0.3399], ["H", 0.0, 0.8333, 0.3399], ["H", 0.0, 0.3333, 0.3399], ["Si", 0.9939, 0.496, 0.9984], ["Si", 0.1642, 0.8334, 0.0007], ["Si", 0.9992, 0.0002, 0.0002], ["Si", 0.1645, 0.3333, 0.9996], ["Si", 0.3299, 0.6684, 0.9994], ["Si", 0.3314, 0.166, 0.9989], ["Si", 0.5033, 0.5015, 0.9981], ["Si", 0.6661, 0.831, 0.9991], ["Si", 0.4995, 0.9984, 0.0012], ["Si", 0.6625, 0.3305, 0.0001], ["Si", 0.8358, 0.6669, 0.0006], ["Si", 0.8333, 0.1635, 0.0004], ["C", 0.1621, 0.6646, 0.0129], ["C", 0.333, 0.9999, 0.0135], ["C", 0.1658, 0.1671, 0.0133], ["C", 0.3338, 0.5013, 0.0114], ["C", 0.4994, 0.8315, 0.0135], ["C", 0.4972, 0.3329, 0.0131], ["C", 0.6666, 0.6662, 0.0133], ["C", 0.8321, 0.9972, 0.0136], ["C", 0.6666, 0.1651, 0.0134], ["C", 0.8303, 0.4973, 0.0137], ["C", 0.0011, 0.8357, 0.014], ["C", 0.9987, 0.3323, 0.0134], ["Si", 0.1654, 0.666, 0.0543], ["Si", 0.3332, 0.0002, 0.0546], ["Si", 0.1665, 0.1667, 0.0544], ["Si", 0.3336, 0.5003, 0.0539], ["Si", 0.4999, 0.8326, 0.0546], ["Si", 0.4995, 0.3336, 0.0543], ["Si", 0.6663, 0.6662, 0.0543], ["Si", 0.8332, 0.9992, 0.0546], ["Si", 0.6668, 0.1664, 0.0547], ["Si", 0.8327, 0.4993, 0.0545], ["Si", 0.0004, 0.8341, 0.0549], ["Si", 0.9996, 0.3331, 0.0544], ["C", 0.1667, 0.5, 0.0683], ["C", 0.3333, 0.8333, 0.0683], ["C", 0.1667, 1.0, 0.0683], ["C", 0.3333, 0.3333, 0.0683], ["C", 0.5, 0.6667, 0.0683], ["C", 0.5, 0.1667, 0.0683], ["C", 0.6667, 0.5, 0.0683], ["C", 0.8333, 0.8333, 0.0683], ["C", 0.6667, 1.0, 0.0683], ["C", 0.8333, 0.3333, 0.0683], ["C", 0.0, 0.6667, 0.0683], ["C", 0.0, 0.1667, 0.0683], ["Si", 0.1667, 0.5, 0.1095], ["Si", 0.3333, 0.8333, 0.1095], ["Si", 0.1667, 1.0, 0.1095], ["Si", 0.3333, 0.3333, 0.1095], ["Si", 0.5, 0.6667, 0.1095], ["Si", 0.5, 0.1667, 0.1095], ["Si", 0.6667, 0.5, 0.1095], ["Si", 0.8333, 0.8333, 0.1095], ["Si", 0.6667, 1.0, 0.1095], ["Si", 0.8333, 0.3333, 0.1095], ["Si", 0.0, 0.6667, 0.1095], ["Si", 0.0, 0.1667, 0.1095], ["C", 0.1667, 0.6667, 0.1232], ["C", 0.3333, 0.0, 0.1232], ["C", 0.1667, 0.1667, 0.1232], ["C", 0.3333, 0.5, 0.1232], ["C", 0.5, 0.8333, 0.1232], ["C", 0.5, 0.3333, 0.1232], ["C", 0.6667, 0.6667, 0.1232], ["C", 0.8333, 0.0, 0.1232], ["C", 0.6667, 0.1667, 0.1232], ["C", 0.8333, 0.5, 0.1232], ["C", 0.0, 0.8333, 0.1232], ["C", 0.0, 0.3333, 0.1232], ["Si", 0.1667, 0.6667, 0.1643], ["Si", 0.3333, 0.0, 0.1643], ["Si", 0.1667, 0.1667, 0.1643], ["Si", 0.3333, 0.5, 0.1643], ["Si", 0.5, 0.8333, 0.1643], ["Si", 0.5, 0.3333, 0.1643], ["Si", 0.6667, 0.6667, 0.1643], ["Si", 0.8333, 0.0, 0.1643], ["Si", 0.6667, 0.1667, 0.1643], ["Si", 0.8333, 0.5, 0.1643], ["Si", 0.0, 0.8333, 0.1643], ["Si", 0.0, 0.3333, 0.1643], ["C", 1.0, 0.5, 0.1778], ["C", 0.1667, 0.8333, 0.1778], ["C", 0.0, 0.0, 0.1778], ["C", 0.1667, 0.3333, 0.1778], ["C", 0.3333, 0.6667, 0.1778], ["C", 0.3333, 0.1667, 0.1778], ["C", 0.5, 0.5, 0.1778], ["C", 0.6667, 0.8333, 0.1778], ["C", 0.5, 1.0, 0.1778], ["C", 0.6667, 0.3333, 0.1778], ["C", 0.8333, 0.6667, 0.1778], ["C", 0.8333, 0.1667, 0.1778], ["Si", 1.0, 0.5, 0.219], ["Si", 0.1667, 0.8333, 0.219], ["Si", 0.0, 0.0, 0.219], ["Si", 0.1667, 0.3333, 0.219], ["Si", 0.3333, 0.6667, 0.219], ["Si", 0.3333, 0.1667, 0.219], ["Si", 0.5, 0.5, 0.219], ["Si", 0.6667, 0.8333, 0.219], ["Si", 0.5, 1.0, 0.219], ["Si", 0.6667, 0.3333, 0.219], ["Si", 0.8333, 0.6667, 0.219], ["Si", 0.8333, 0.1667, 0.219], ["C", 0.1667, 0.6667, 0.2327], ["C", 0.3333, 0.0, 0.2327], ["C", 0.1667, 0.1667, 0.2327], ["C", 0.3333, 0.5, 0.2327], ["C", 0.5, 0.8333, 0.2327], ["C", 0.5, 0.3333, 0.2327], ["C", 0.6667, 0.6667, 0.2327], ["C", 0.8333, 0.0, 0.2327], ["C", 0.6667, 0.1667, 0.2327], ["C", 0.8333, 0.5, 0.2327], ["C", 0.0, 0.8333, 0.2327], ["C", 0.0, 0.3333, 0.2327], ["H", 0.1667, 0.6667, 0.256], ["H", 0.3333, 0.0, 0.256], ["H", 0.1667, 0.1667, 0.256], ["H", 0.3333, 0.5, 0.256], ["H", 0.5, 0.8333, 0.256], ["H", 0.5, 0.3333, 0.256], ["H", 0.6667, 0.6667, 0.256], ["H", 0.8333, 0.0, 0.256], ["H", 0.6667, 0.1667, 0.256], ["H", 0.8333, 0.5, 0.256], ["H", 0.0, 0.8333, 0.256], ["H", 0.0, 0.3333, 0.256], ["O", 0.8808, 0.5255, 0.6853], ["O", 0.6861, 0.6352, 0.6865], ["Er", 0.7227, 0.6816, 0.9343], ["Er", 0.557, 0.6951, 0.6583], ["O", 0.8035, 0.6332, 0.7429], ["Er", 0.2264, 0.1746, 0.8719], ["O", 0.1521, 0.3268, 0.9634], ["Ti", 0.4685, 0.1028, 0.8293], ["O", 0.6257, 0.2919, 0.8244], ["O", 0.7524, 0.5667, 0.7999], ["O", 0.4799, 0.285, 0.6888], ["Ti", 0.0234, 0.4981, 0.6703], ["O", 0.8371, 0.9909, 0.6981], ["O", 0.831, 0.169, 0.6308], ["O", 0.4513, 0.8646, 0.9123], ["O", 0.3234, 0.1255, 0.8077], ["O", 0.69, 0.8528, 0.6302], ["O", 0.0114, 0.344, 0.6892], ["O", 0.017, 0.0, 0.6322], ["Ti", 0.3534, 0.5789, 0.7625], ["O", 0.0436, 0.7887, 0.7872], ["O", 0.2747, 0.883, 0.8278], ["O", 0.2584, 0.5869, 0.8491], ["O", 0.4721, 0.8253, 0.6813], ["O", 0.8358, 0.1515, 0.9644], ["Er", 0.9496, 0.1378, 0.6624], ["O", 0.283, 0.9682, 0.9158], ["Er", 0.0002, 0.3369, 0.7399], ["Er", 0.6935, 0.2272, 0.7786], ["Ti", 0.8865, 0.0293, 0.7948], ["O", 0.4509, 0.7147, 0.7892], ["O", 0.3267, 0.1641, 0.9635], ["O", 0.5417, 0.0317, 0.8025], ["Er", 0.8566, 0.8339, 0.8689], ["O", 0.8546, 0.6811, 0.9662], ["O", 0.0677, 0.0585, 0.7942], ["O", 0.1298, 0.1242, 0.9152], ["Ti", 0.3397, 0.8386, 0.6559], ["Ti", 0.1514, 0.9408, 0.8146], ["O", 0.7902, 0.8909, 0.8234], ["O", 0.4499, 0.9821, 0.7344], ["O", 0.6468, 0.3096, 0.633], ["Ti", 0.7706, 0.4836, 0.8353], ["O", 0.52, 0.9894, 0.8581], ["Er", 0.4216, 0.7988, 0.8306], ["Er", 0.6816, 0.9871, 0.9301], ["O", 0.6147, 0.1587, 0.9126], ["O", 0.7329, 0.8531, 0.9031], ["Er", 0.2568, 0.2337, 0.772], ["Ti", 0.4598, 0.0337, 0.8925], ["Er", 0.6419, 0.976, 0.719], ["Ti", 0.0215, 0.1839, 0.9406], ["Ti", 0.9007, 0.6152, 0.773], ["O", 0.4901, 0.5013, 0.632], ["Ti", 0.3372, 0.6527, 0.7052], ["Ti", 0.1524, 0.9874, 0.6595], ["Er", 0.0756, 0.4024, 0.8208], ["O", 0.1775, 0.8419, 0.6323], ["Ti", 0.3642, 0.4963, 0.8572], ["O", 0.3237, 0.6913, 0.9637], ["Er", 0.4837, 0.3303, 0.9342], ["O", 0.0038, 0.009, 0.9633], ["O", 0.0729, 0.1884, 0.7436], ["O", 0.0762, 0.9652, 0.8493], ["O", 0.9352, 0.4862, 0.8326], ["O", 0.0085, 0.5002, 0.6316], ["O", 0.4838, 0.9985, 0.6321], ["O", 0.377, 0.4001, 0.8893], ["O", 0.7766, 0.1669, 0.7433], ["O", 0.9099, 0.4494, 0.7686], ["O", 0.1492, 0.1299, 0.6807], ["Er", 0.8127, 0.3675, 0.9329], ["O", 0.624, 0.1327, 0.6861], ["O", 0.1576, 0.318, 0.633], ["O", 0.4085, 0.1472, 0.8686], ["O", 0.5505, 0.2739, 0.7465], ["O", 0.6683, 0.8306, 0.9632], ["O", 0.3741, 0.5225, 0.6878], ["O", 0.3282, 0.9955, 0.6769], ["O", 0.6479, 0.3147, 0.9648], ["O", 0.1939, 0.6699, 0.6796], ["O", 0.0106, 0.8451, 0.6844], ["O", 0.3547, 0.6968, 0.6315], ["O", 0.9158, 0.2132, 0.9143], ["O", 0.8351, 0.6674, 0.6325], ["Er", 0.5966, 0.4744, 0.724], ["Ti", 0.1129, 0.9514, 0.9343], ["O", 0.2465, 0.0817, 0.738], ["O", 0.6962, 0.4756, 0.9178], ["O", 0.4518, 0.4769, 0.7588], ["O", 0.7819, 0.616, 0.8598], ["O", 0.4851, 0.7232, 0.7316], ["Ti", 0.5312, 0.1735, 0.6607], ["Er", 0.3288, 0.3336, 0.6616], ["Er", 0.9887, 0.978, 0.7268], ["O", 0.5193, 0.5059, 0.9621], ["O", 0.4944, 0.985, 0.9646], ["O", 0.9781, 0.4819, 0.9634], ["O", 0.1936, 0.4227, 0.7812], ["O", 0.9711, 0.8272, 0.9124], ["Er", 0.6541, 0.7055, 0.7963], ["O", 0.2069, 0.5605, 0.7346], ["O", 0.1715, 0.8466, 0.964], ["O", 0.3287, 0.1598, 0.633], ["Ti", 0.8559, 0.6712, 0.6714], ["Ti", 0.3392, 0.8464, 0.9443], ["Ti", 0.418, 0.1171, 0.7225], ["O", 0.7974, 0.9032, 0.7643], ["O", 0.2209, 0.3254, 0.8398], ["O", 0.8912, 0.203, 0.8013], ["O", 0.5238, 0.6275, 0.8371]]}, "definitions": "The barrier for holes is the channel's valence edge less the insulator's, and that for electrons is the insulator's conduction edge less the channel's. By our own rule, the glass's valence edge passes over one filled level for every 20 anions, which in oxides usually puts it 0.2 to 0.7 eV under the highest, and with nitrogen can put it further. Its conduction edge passes over up to as many empty levels that are spread over fewer than ten atoms.", "run_times": ["r²SCAN and HSE06 on the channel's crystal in our DFT code (8 atoms): 8 s on 16 vCPUs (Intel Xeon).", "melt, quench and vibrations of the glass with PET-MAD, 6 runs (99 atoms): 1,523 to 1,860 s each on 4 vCPUs (AMD EPYC).", "r²SCAN relaxation of the glass in our DFT code, 6 runs (99 atoms): 269 to 565 s each on 16 vCPUs (Intel Xeon).", "levels of the glass in our DFT code, once with HSE06 and twice with dielectric-dependent PBE0, 6 runs (99 atoms): 310 to 851 s each on 16 vCPUs (Intel Xeon).", "melt and quench of the insulator on the channel with PET-MAD, 10 runs (279 atoms): 729 to 2,580 s each on 16 vCPUs (AMD EPYC, Intel Xeon).", "r²SCAN relaxation of the stack in our DFT code, 10 runs (375 atoms): 301 to 792 s each on 16 vCPUs (Intel Xeon)."]}